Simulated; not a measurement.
{"formula": "LiRaZr2F11", "space_group": "I4/m", "property": "relaxed structure and formation energy", "method": {"name": "r²SCAN", "program": "dft", "known_error": "On oxides and halides in our tests, it missed measured formation enthalpies by 0.07 eV per atom and volumes by 1% on average."}, "notes": ["A learned potential took the relaxation's first steps, and DFT finished it. No distortion of lower symmetry was looked for, except any that an order of spins or orbitals brings, so the crystal may be unstable against one.", "The values with spin–orbit coupling rest on a further run, with no atom moved. All the others leave it out.", "The hull is built from a list of measured and predicted phases of these elements, in the same method. Most of those were relaxed by a learned potential and then loosely by DFT, which in a few left the potential's cell as it was.", "In our tests the cohesive energies of 22 transition metals missed by 0.4 eV per atom on average, and a compound carries its elements' errors in proportion.", "A label such as F1 counts that element's sites, in the structure's order.", "The formation energy is relative to bcc Li, bcc Ra, ω-Zr (lower in r²SCAN than its usual form) and F₂ molecules.", "Our list of phases has no other structure of this formula, so none was compared.", "Nearly all the compounds of Ra from which the hull is built are copies of like elements' compounds, so a missing competing phase is likelier than usual.", "Radium has no stable isotope, so this crystal is radioactive.", "The gap of a halide in r²SCAN is typically 25 to 35% too narrow, by our tests."], "structure": {"cell": {"a": 8.251, "c": 11.426}, "sites": [["Li", "4d", 0, 0.5, 0.25], ["Ra", "4e", 0, 0, 0.1949], ["Zr", "8h", 0.2149, 0.3663, 0], ["F", "4c", 0, 0.5, 0], ["F", "8h", 0.1251, 0.8137, 0], ["F", "16i", 0.0748, 0.2049, 0.3969], ["F", "16i", 0.1126, 0.331, 0.1628]], "relaxed_in": "r²SCAN", "before_relaxation": {"source": "a guess, made by putting other elements into another crystal's structure, with its cell estimated from like compounds, by learned potentials and a fit to DFT's volumes", "space_group": "I4/m", "cell": {"a": 8.275, "c": 11.45}, "sites": [["Li", "4d", 0, 0.5, 0.25], ["Ra", "4e", 0, 0, 0.1963], ["Zr", "8h", 0.2144, 0.3676, 0], ["F", "4c", 0, 0.5, 0], ["F", "8h", 0.1252, 0.8124, 0], ["F", "16i", 0.076, 0.2049, 0.3976], ["F", "16i", 0.1146, 0.3331, 0.1635]]}}, "values": {"formation_energy_eV_per_atom": -4.011, "energy_above_hull_meV_per_atom": 0, "cohesive_energy_eV_per_atom": 5.62, "band_gap_eV": 6.66, "gap_is_direct": true, "least_direct_gap_eV": 6.66, "density_g_per_cm3": 5.33, "volume_Å3_per_atom": 12.96, "magnetic_order": "none", "formation_energy_with_spin_orbit_eV_per_atom": -4.01, "band_gap_with_spin_orbit_eV": 6.66, "least_direct_gap_with_spin_orbit_eV": 6.66, "dimensions_of_bonding": 3, "is_polar": false, "nearest_neighbours_Å": {"Li–F": 1.95, "Zr–F": 2.0, "Ra–F": 2.9}, "neighbours": {"Li": "4 F at 1.95 Å [LiF₄ tetrahedron, angles 105 to 119°]", "Ra": "12 F (4 at 2.90, 4 at 2.91 and 4 at 2.93 Å)", "Zr": "8 F at 2.00 to 2.19 Å [ZrF₈ square antiprism]", "F1": "2 Zr at 2.09 Å (180° apart)", "F2": "1 Zr at 2.00 Å and 2 Ra at 2.90 Å", "F3": "2 Zr at 2.18 and 2.19 Å (115° apart) and 1 Ra at 2.93 Å", "F4": "1 Li at 1.95 Å, 1 Zr at 2.06 Å and 1 Ra at 2.91 Å"}, "shortest_distances_of_other_pairs_Å": {"Li–Zr": 3.54, "Zr–Zr": 3.67}, "lowest_mixture_of_other_formulas": [{"formula": "RaZrF6", "space_group": "P2_1/c", "share_of_atoms": 0.533, "formation_energy_eV_per_atom": -4.15, "structure_is_by_analogy": true}, {"formula": "Li2ZrF6", "space_group": "P2_1/c", "share_of_atoms": 0.3, "formation_energy_eV_per_atom": -3.692, "structure_is_from": "the Materials Project"}, {"formula": "ZrF4", "space_group": "P2_1/c", "share_of_atoms": 0.167, "formation_energy_eV_per_atom": -4.045, "structure_is_from": "the Materials Project"}], "energy_above_that_mixture_meV_per_atom": -15}, "notes_on_the_results": {"notes": ["Through its 4 F, Li shares corners with 4 Ra and 4 Zr. Through its 12 F, Ra shares a face with 1 Ra, edges with 8 Zr, and corners with 4 Li. Through its 8 F, Zr shares edges with 4 Ra and 2 Zr, and corners with 2 Li and 1 Zr.", "The relaxed crystal is itself among the listed phases, one built by analogy with a form of LiBaZr₂F₁₁.", "No moments survive from a start with parallel spins.", "The band gap is direct, at Γ."]}, "run_times": {"relaxation_and_ground_state": ["The learned potential PET-MAD, first guess at the structure, which DFT may not use (30 atoms): 20 s on 4 vCPUs (AMD EPYC).", "r²SCAN single point, 2 runs (30 atoms): 22 s (16 k-points) and 57 s (3×3×3 k-mesh, spin-polarised) on 4 vCPUs (Intel Xeon).", "r²SCAN single point (30 atoms, 5×5×5 k-mesh): 31 s on 16 vCPUs (Intel Xeon).", "r²SCAN relaxation (30 atoms, 3×3×3 k-mesh, 8 steps): 70 s on 16 vCPUs (Intel Xeon).", "r²SCAN single point with band energies, 2 runs (30 atoms, 3×3×3 k-mesh): 11 s (bands at 18 k-points) and 24 s (bands at 44 k-points) on 16 vCPUs (Intel Xeon).", "r²SCAN+SOC single point with band energies (30 atoms, 16 k-points, bands at 9 k-points): 4.8 min on 16 vCPUs (Intel Xeon).", "Together these used 2.0 vCPU-hours."]}}